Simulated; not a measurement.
{"material": "amorphous Ta₆₃Al₂₄La₁₃ oxide", "family": "amorphous high-κ oxides", "design": {"base": "Ta", "second": "La", "second_percent": 13, "third": "Al", "third_percent": 24, "fourth": null, "fourth_percent": 0, "nitrogen": 0}, "nominal_atomic_percent": {"Al": 7.67, "La": 4.15, "O": 68.05, "Ta": 20.13}, "method": "The learned potential PET-MAD-S 1.6 cooled 6 melts of about 100 atoms (starting temperature 4000 to 4400 K) at 88 to 96 K/ps, with its pressure corrected to DFT's, to 45% of their starting temperature, and then to 300 K in a few ps. r²SCAN+rVV10 then relaxed each glass's atoms and volume at 0 K. Springs kept the hot anions from pairing. So fast a quench leaves more disorder than a real glass has, and the composition may really crystallise or unmix. VASP then calculated the cells in r²SCAN+rVV10 at one k-point, without spin. A cell counts as relaxed if no force is over 0.15 eV/Å. A learned potential proposes how the ions follow a strain or a field, and directions in which it slides are pinned. That can leave one cell's modulus a fifth too high. The moduli are Voigt's averages, an upper bound. Neighbours are counted within 1.32 times the cation's usual distance to its three nearest anions, and their means are over the cations. The mean bond length averages each kind of bond's median. The formation energy is from the elements' crystals and molecules, whose runs had their own cutoff and k-meshes, with no correction. The electrons' responses are plain r²SCAN's. The spectrum is of independent electrons on a finer mesh, with the empty bands raised by HSE06's shift. Tauc's line is fitted where α is 30,000 to 200,000 per cm, and no gap is given where it ends well below the cells' lowest transitions. The index is at 633 nm, from ε∞ in a finite field, with that spectrum's dispersion.", "check_against_measurements": {"summary": "Against measurements on dense films and bulk glasses of oxides and oxynitrides, this method's mean error, and its root-mean-square error in a change, were: density 1% low and 5% (45 cases); Young's modulus 18% low and 21% (29 cases); index 1% high and 3% (34 cases); dielectric constant κ 3% low and 37% (76 cases); Tauc gap 13% low and 23% (31 cases, and 1 with no value). Over amorphous materials of all sorts, they were 1% high and 2% for 50 bond lengths, and 1% high and 13% for 53 coordination numbers. No formation energy or thermal conductivity was compared.", "properties": {"density": {"bar": "met", "least_change_taken_as_resolved": "12%"}, "Young's modulus": {"bar": "missed, with an error in a change of 21% (23% among films), against a bar of 11% and 64% for predicting no change", "least_change_taken_as_resolved": "26%"}, "refractive index": {"bar": "missed, with an error in a change of 4.1% among films, against a bar of 3.5% and 19% for predicting no change", "least_change_taken_as_resolved": "7%"}, "dielectric constant κ": {"bar": "missed, with an error in a change of 37% (45% among films), against a bar of 15% and 90% for predicting no change", "least_change_taken_as_resolved": "57%"}, "Tauc gap": {"bar": "missed, with an error in a change of 23%, against a bar of 9% and 39% for predicting no change", "least_change_taken_as_resolved": "26%"}, "mean bond length": {"bar": "missed, with an error in a change of 2.7% among films, against a bar of 2% and 22% for predicting no change", "least_change_taken_as_resolved": "4%"}, "mean coordination number": {"bar": "missed, with an error in a change of 13% (15% among films), against a bar of 10% and 69% for predicting no change", "least_change_taken_as_resolved": "17%"}}}, "density_g_per_cm3": {"mean": 6.719, "standard_error": 0.116, "cells": 6}, "youngs_modulus_gpa": {"mean": 93.516, "standard_error": 9.632, "cells": 6}, "refractive_index": {"mean": 1.998, "standard_error": 0.028, "cells": 4}, "static_dielectric_constant": {"mean": 16.137, "standard_error": 1.742, "cells": 4}, "tauc_gap_ev": {"mean": 4.825, "standard_error": 0.105, "cells": 4}, "mean_coordination": {"mean": 5.589, "standard_error": 0.086, "cells": 6}, "mean_bond_length_angstrom": {"mean": 2.035, "standard_error": 0.008, "cells": 6}, "formation_energy_ev_per_atom": {"mean": -3.166, "standard_error": 0.011, "cells": 6}, "reuss_lower_bound_on_youngs_modulus_gpa": 78.903, "neighbours": {"Al": {"O": {"number": 4.435, "median_distance_angstrom": 1.791}}, "La": {"O": {"number": 7.72, "median_distance_angstrom": 2.532}}, "O": {"Al": {"number": 0.499, "median_distance_angstrom": 1.791}, "La": {"number": 0.472, "median_distance_angstrom": 2.532}, "Ta": {"number": 1.653, "median_distance_angstrom": 1.966}}, "Ta": {"O": {"number": 5.587, "median_distance_angstrom": 1.966}}}, "spectrum": {"note": "Near and below the gap it includes the defect states that so fast a quench leaves.", "photon_energy_ev": [3.8, 4.3, 4.8, 5.3, 5.8, 6.3, 6.8, 7.3, 7.8], "epsilon_2": [0.0, 0.0, 0.027, 0.421, 1.587, 3.216, 4.317, 4.626, 4.556]}, "notes_on_the_results": {"remarks": ["HSE06's highest filled and lowest empty levels at Γ, which may be a defect's, lie 4.56, 4.69, 4.89, 4.82 eV apart in the cells. It puts the six levels on each side of the gap 1.08 eV further apart, on average, than r²SCAN does.", "Tauc's line is fitted to the cells' mean r²SCAN spectrum of independent electrons, raised by that much, where α is 30,000 to 200,000 cm⁻¹. α first reaches 10,000 cm⁻¹ at 5.00 eV and 100,000 cm⁻¹ at 5.55 eV.", "The cells' own indices are 2.080, 1.960, 1.979, 1.971, and those cells' mean density is 6.708 g/cm³."]}, "run_times": ["melt and quench on the learned potential PET-MAD-S 1.6 (with VASP's single points, to correct its pressure), 6 runs (100 to 101 atoms): 6,589 to 14,113 s each on 4 vCPUs (AMD EPYC).", "r²SCAN+rVV10 relaxation in VASP, 6 runs (100 to 101 atoms): 938 to 3,198 s each on 16 vCPUs (AMD EPYC).", "r²SCAN response to a field in VASP, 4 runs (100 atoms): 2,029 to 2,848 s each on 16 vCPUs (AMD EPYC, Intel Xeon).", "r²SCAN+rVV10 force constants in VASP, 4 runs (100 atoms): 580 to 1,584 s each on 16 vCPUs (AMD EPYC, Intel Xeon).", "r²SCAN+rVV10 elastic constants in VASP, 6 runs (100 to 101 atoms): 1,029 to 2,709 s each on 16 vCPUs (AMD EPYC).", "HSE06 levels in VASP, 4 runs (100 atoms): 251 to 510 s each on 16 vCPUs (AMD EPYC, Intel Xeon).", "r²SCAN optical spectrum in VASP, 4 runs (100 atoms): 699 to 1,396 s each on 16 vCPUs (AMD EPYC, Intel Xeon)."]}